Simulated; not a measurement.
{"formula": "C5H8Cl3GaN2", "space_group": "C2/c", "property": "Bader charges", "method": {"name": "r²SCAN+rVV10, with Bader's analysis of the density", "program": "our DFT code", "known_error": "In our tests on over 100 crystals, our DFT code's and VASP's mean charges of an element differed by 0.01 e in the median, and by about 0.3 e at most, in perchlorates, where our DFT code's match a calculation with all the electrons."}, "notes": ["Sites are numbered by element in the order of the structure's list, and are given only where an element's atoms differ by 0.05 e or more.", "A Bader charge is not an oxidation state: in a salt it's usually smaller, and in an alloy it also counts how the atoms share the space.", "Our own script averages the atoms' charges, and gives any maximum of the density on a bond between two like atoms of a non-metal or metalloid to those atoms.", "The remaining notes are on the crystal's structure and ground state.", "In a crystal of molecules, the gap in r²SCAN+rVV10 was typically 35 to 45% narrower than by G₀W₀ in our tests."], "values": {"mean_charges_e": {"N": -1.33, "H": 0.1, "Ga": 1.6, "C": 0.44, "Cl": -0.64}, "charges_of_unlike_sites_e": {"H1": 0.08, "H2": 0.07, "H3": 0.08, "H4": 0.15, "H5": 0.07, "H6": 0.08, "H7": 0.09, "H8": 0.17, "C1": 0.31, "C2": 0.39, "C3": 0.31, "C4": 0.41, "C5": 0.76}, "mean_basin_volumes_Å3": {"N": 11.0, "H": 6.3, "Ga": 10.9, "C": 10.1, "Cl": 33.9}}, "structure": {"cell": {"a": 14.302, "b": 10.049, "c": 14.062, "beta": 110.43}, "sites": [["N", "8f", 0.1242, 0.161, 0.074], ["N", "8f", 0.2268, 0.3909, 0.9164], ["H", "8f", 0.0259, 0.2101, 0.4718], ["H", "8f", 0.024, 0.1397, 0.152], ["H", "8f", 0.0529, 0.3064, 0.131], ["H", "8f", 0.046, 0.0909, 0.923], ["H", "8f", 0.0838, 0.3136, 0.8428], ["H", "8f", 0.0964, 0.4233, 0.9457], ["H", "8f", 0.0957, 0.4885, 0.8282], ["H", "8f", 0.2386, 0.0214, 0.9363], ["Ga", "8f", 0.2203, 0.2781, 0.7207], ["C", "8f", 0.0385, 0.2072, 0.0982], ["C", "8f", 0.1167, 0.1013, 0.9839], ["C", "8f", 0.1186, 0.4049, 0.8804], ["C", "8f", 0.2109, 0.0686, 0.9899], ["C", "8f", 0.2203, 0.1645, 0.1362], ["Cl", "8f", 0.1195, 0.4348, 0.6313], ["Cl", "8f", 0.1255, 0.1038, 0.7169], ["Cl", "8f", 0.1728, 0.2634, 0.3531]], "relaxed_in": "r²SCAN+rVV10", "starting_structure": "a measured one from the Crystallography Open Database"}, "ground_state": {"method": "r²SCAN+rVV10", "program": "our DFT code", "energy_above_hull_meV_per_atom": 182, "magnetic_order": "none"}, "run_times": {"this_property": ["Our DFT code, r²SCAN+rVV10 single point with Bader charges (76 atoms, 48 k-points): 57 s on 16 vCPUs (Intel Xeon)."]}}